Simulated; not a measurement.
{"formula": "K2NaCaBr5", "space_group": "Cmc2_1", "property": "spin–orbit splittings at the band edges", "method": {"name": "r²SCAN with spin–orbit coupling", "program": "dft", "known_error": "In our tests on 11 semiconductors with no atom heavier than tellurium, r²SCAN's split-off energies were typically 5% under the measured ones (in Carrier and Wei, arXiv:cond-mat/0403409), while its gaps are usually too narrow, and its spin splittings have had only one test against measurement (Sakano et al., arXiv:1205.3005)."}, "notes": ["The bands, and so the gap, were made self-consistent with spin–orbit coupling, with no atom moved.", "Coordinates of k are in the reciprocal axes of the conventional cell.", "The remaining notes are on the crystal's structure and ground state.", "The gap of a halide in r²SCAN+rVV10 is typically 25 to 35% too narrow, by our tests."], "values": {"r²SCAN_gap_without_the_coupling_eV": 4.93, "r²SCAN_gap_with_the_coupling_eV": 4.79, "valence_top_at": "near k = (0.03, 0.03, 0)", "conduction_bottom_at": "Γ", "valence_spin_splitting_meV": 14, "valence_spin_splitting_coefficient_α_eV_Å": 0.19, "conduction_spin_splitting_meV": 0, "conduction_spin_splitting_coefficient_α_eV_Å": "under 0.05"}, "structure": {"cell": {"a": 4.36, "b": 18.463, "c": 14.3}, "sites": [["K", "4a", 0, 0.0927, 0], ["K", "4a", 0, 0.1331, 0.369], ["Na", "4a", 0, 0.4643, 0.2146], ["Ca", "4a", 0, 0.2197, 0.646], ["Br", "4a", 0, 0.0692, 0.6042], ["Br", "4a", 0, 0.2685, 1.0071], ["Br", "4a", 0, 0.3026, 0.2787], ["Br", "4a", 0, 0.3732, 0.674], ["Br", "4a", 0, 0.4956, 0.8974]], "relaxed_in": "r²SCAN+rVV10", "starting_structure": "a calculated one from the Alexandria database"}, "ground_state": {"method": "r²SCAN+rVV10", "program": "dft", "energy_above_hull_meV_per_atom": 33, "magnetic_order": "none"}, "notes_on_the_results": {"notes": ["Without the coupling, neither edge is a threefold level that lies clear of the other bands, so no split-off energy is given.", "Spins at the valence edge: the band's two branches lie 14 meV apart. The edge lies 0.041 Å⁻¹ from Γ, where time reversal makes them meet, and 4.6 meV higher than the band there. Near Γ they part by 2αk, with a linear coefficient α of 0.19 eV Å along [1 0 0] and next to nothing across it. The spins keep mostly to one axis, along [0 1 0]. Their component along it makes up 100% of their squared length, with each direction of k weighted by its splitting squared. Rashba's pattern makes up 52% of the spins' squared length, with the same weights.", "Spins at the conduction edge: the band's two branches lie within 1 meV of each other. Near Γ they have no splitting that is linear in k, or one with a coefficient under 0.05 eV Å."]}, "run_times": {"this_property": ["r²SCAN single point, 2 runs (18 atoms): 29 s (20 k-points) and 69 s (80 k-points) on 4 vCPUs (Intel Xeon).", "r²SCAN single point with band energies, 2 runs (18 atoms, 20 k-points): 22 s (bands at 19 k-points) and 27 s (bands at 54 k-points) on 16 vCPUs (Intel Xeon).", "r²SCAN single point with band energies (18 atoms, 20 k-points, bands at 14 k-points): 22 s on 4 vCPUs (Intel Xeon).", "r²SCAN+SOC single point with band energies (18 atoms, 20 k-points, with a search for the band edges over many further k-points): 3.0 min on 16 vCPUs (Intel Xeon).", "Together these used 70 vCPU-minutes."]}}